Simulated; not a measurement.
{"formula": "SrLa2Rh4As4", "space_group": "Pmmm", "property": "relaxed structure and formation energy", "method": {"name": "r²SCAN", "program": "dft", "known_error": "On compounds other than oxides and halides in our tests, it missed measured formation enthalpies by 0.06 eV per atom and volumes by 1.6% on average. Its competing phases and elements may have used any of our builds. Put on one zero, their energies agreed within 0.13 meV per atom in nine of ten, but about one magnetic run in fifty ended in another state."}, "notes": ["A learned potential took the relaxation's first steps, and DFT finished it. No distortion of lower symmetry was looked for, except any that an order of spins or orbitals brings, so the crystal may be unstable against one.", "The hull is built from a list of measured and predicted phases of these elements, in the same method. Most of those were relaxed by a learned potential and then loosely by DFT, which in a few left the potential's cell as it was.", "In our tests the cohesive energies of 22 transition metals missed by 0.4 eV per atom on average, and a compound carries its elements' errors in proportion.", "The states at the Fermi level are averaged over about 0.1 eV.", "A label such as Rh1 counts that element's sites, in the structure's order.", "Our list of phases has no other structure of this formula, so none was compared."], "values": {"formation_energy_eV_per_atom": -1.1, "energy_above_hull_meV_per_atom": 30, "cohesive_energy_eV_per_atom": 5.0, "band_gap_eV": 0.0, "states_at_fermi_level_per_eV_per_atom": 0.45, "unenhanced_sommerfeld_coefficient_mJ_per_K2_per_mol_of_atoms": 1.05, "density_g_per_cm3": 7.93, "volume_Å3_per_atom": 20.51, "magnetic_order": "none", "dimensions_of_bonding": 3, "is_polar": false, "nearest_neighbours_Å": {"Rh–As": 2.4, "La–As": 3.18, "Sr–Rh": 3.26}, "neighbours": {"Sr": "4 Rh at 3.26 Å and 8 As at 3.27 Å", "La": "6 As (4 at 3.18 and 2 at 3.22 Å) and 8 Rh (4 at 3.25, 2 at 3.32 and 2 at 3.33 Å) [LaAs₆ trigonal prism]", "Rh1 and Rh2": "4 As at 2.56 to 2.57 Å, 4 Rh at 2.98 Å and 4 La at 3.32 to 3.33 Å", "Rh3": "3 As (1 at 2.40 and 2 at 2.41 Å), 4 La at 3.25 Å and 2 Sr at 3.26 Å [RhAs₃ trigonal plane]", "As1": "5 Rh (1 at 2.40, 2 at 2.56 and 2 at 2.57 Å) and 4 La at 3.18 Å", "As2": "2 Rh at 2.41 Å (123° apart), 1 As at 2.68 Å, 2 La at 3.22 Å and 4 Sr at 3.27 Å"}, "lowest_mixture_of_other_formulas": [{"formula": "LaRh3As2", "space_group": "C2/m", "share_of_atoms": 0.545, "formation_energy_eV_per_atom": -0.96, "structure_is_from": "Alexandria"}, {"formula": "SrRhAs", "space_group": "P2_13", "share_of_atoms": 0.273, "formation_energy_eV_per_atom": -0.998, "structure_is_from": "OQMD"}, {"formula": "LaAs", "space_group": "Fm-3m", "share_of_atoms": 0.182, "formation_energy_eV_per_atom": -1.838, "structure_is_from": "the Materials Project"}], "energy_above_that_mixture_meV_per_atom": 30}, "structure": {"cell": {"a": 4.197, "b": 4.226, "c": 12.718}, "sites": [["Sr", "1a", 0, 0, 0], ["La", "2r", 0, 0.5, 0.2977], ["Rh", "1c", 0, 0, 0.5], ["Rh", "1h", 0.5, 0.5, 0.5], ["Rh", "2s", 0.5, 0, 0.1961], ["As", "2s", 0.5, 0, 0.3851], ["As", "2t", 0.5, 0.5, 0.1055]], "relaxed_in": "r²SCAN", "before_relaxation": {"source": "a calculated one, made by putting other elements into a structure from the Materials Project or the Crystallography Open Database and relaxing it with the learned potential PET-OMat", "space_group": "Pmmm", "cell": {"a": 4.171, "b": 4.219, "c": 12.995}, "sites": [["Sr", "1a", 0, 0, 0], ["La", "2r", 0, 0.5, 0.2976], ["Rh", "1c", 0, 0, 0.5], ["Rh", "1h", 0.5, 0.5, 0.5], ["Rh", "2s", 0.5, 0, 0.2004], ["As", "2s", 0.5, 0, 0.3864], ["As", "2t", 0.5, 0.5, 0.1068]]}}, "notes_on_the_results": {"notes": ["Through its 8 As, Sr shares faces with 4 Sr, edges with 4 Sr, 4 La and 4 Rh, and corners with 8 La and 8 Rh. Through its 6 As, La shares faces with 2 La, edges with 2 Sr, 2 La and 8 Rh, and corners with 4 Sr, 4 La (La–As–La 139°) and 8 Rh. Through their 4 As, Rh1 and Rh2 each share edges with 4 La and 6 Rh, and corners with 8 La and 4 Rh (Rh–As–Rh 125°). Through its 3 As, Rh3 shares edges with 2 Sr and 4 La, and corners with 4 Sr and 6 Rh (Rh–As–Rh 123 to 125°).", "The formation energy is relative to fcc Sr (ferromagnetic in r²SCAN, unlike the real metal; the moments lower that metal by about 8 meV per Sr atom), double hcp La, fcc Rh and black As (not its usual form).", "No lower state came from starting with parallel or opposed spins."]}, "run_times": {"relaxation_and_ground_state": ["The learned potential PET-MAD, first guess at the structure, which DFT may not use (11 atoms): 13 s on 4 vCPUs (AMD EPYC).", "r²SCAN single point, 11 runs: from 9 s (11 atoms, 144 k-points, light settings) to 1.9 min (22 atoms, 72 k-points, spin-polarised, light settings) on 4 vCPUs, summing to 7.4 min.", "r²SCAN relaxation (11 atoms, 196 k-points, 5 steps): 41 s on 4 vCPUs (Intel Xeon 6975P-C).", "r²SCAN single point with band energies (11 atoms, 196 k-points, bands at 207 k-points): 36 s on 4 vCPUs (Intel Xeon 6975P-C).", "Together these used 36 vCPU-minutes."]}}